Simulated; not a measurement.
{"formula": "Co2TiSi", "space_group": "Fm-3m", "property": "relaxed structure and ground state", "method": {"name": "r²SCAN0", "program": "dft", "in_general": "The crystal is relaxed with density functional theory in a plane-wave PAW code, using r²SCAN0, a hybrid of r²SCAN with a quarter of exact exchange, with spin. DFT starts from a learned potential's guess (PET-MAD or PET-OMat) where that lies near the starting structure, and from the starting structure too where the guess goes far. A few collinear magnetic orders are tried wherever a moment survives, and the relaxation keeps the starting symmetry unless such an order lowers it. All this is at 0 K, for perfectly ordered crystals, without zero-point energy, spin–orbit coupling, a Hubbard U or long-range dispersion forces. Here r²SCAN relaxes each crystal first and searches its magnetic orders. r²SCAN0 then relaxes it again on a coarser k-mesh, and its energy is corrected to the usual mesh by the change that r²SCAN shows between the two. In HSE06, where we tested it, that leaves an error of about 2 meV per atom in an insulator, and up to 20 in a metal. Where both functionals give a crystal no moments and a gap of over 0.15 eV, and r²SCAN shows that the coarser mesh displaces its structure, that is corrected in the same way.", "caveats": ["In a magnetic alloy or element, r²SCAN0 has several states of the d orbitals, and one of lower symmetry may lie below this one. In our tests in HSE06 one did in four of eight such metals, by 0.04 to 0.21 eV per atom. Opposed spins can themselves lower the symmetry and reach such a state, so the difference between the two orders may be off by as much.", "The hcp Co that was compared keeps the crystal's symmetry. In our tests in HSE06, a state of its d orbitals with lower symmetry lay up to 0.11 eV per atom below that, though still above fcc Co."]}, "notes": ["In a magnetic alloy or element, r²SCAN0 has several states of the d orbitals, and one of lower symmetry may lie below this one. In our tests in HSE06 one did in four of eight such metals, by 0.04 to 0.21 eV per atom. Opposed spins can themselves lower the symmetry and reach such a state, so the difference between the two orders may be off by as much.", "r²SCAN0 began from r²SCAN's result, and ran on a coarser k-mesh. Its energy is corrected to the usual mesh by the change that r²SCAN shows between the two, which in a metal leaves it uncertain by 5 to 20 meV per atom.", "The hcp Co that was compared keeps the crystal's symmetry. In our tests in HSE06, a state of its d orbitals with lower symmetry lay up to 0.11 eV per atom below that, though still above fcc Co."], "values": {"volume_Å3_per_atom": 11.75, "density_g_per_cm3": 6.85, "band_gap_eV": 0.0, "magnetic_order": "ferrimagnetic", "net_spin_moment_μB_per_formula_unit": 2.0, "largest_atomic_spin_moment_μB": 1.53}, "structure": {"cell": {"a": 5.728}, "sites": [["Co", "8c", 0.25, 0.25, 0.25], ["Ti", "4a", 0, 0, 0], ["Si", "4b", 0.5, 0.5, 0.5]], "relaxed_in": "r²SCAN0", "starting_structure": "a calculated one from the Materials Project", "before_relaxation": {"space_group": "Fm-3m", "cell": {"a": 5.716}, "sites": [["Co", "8c", 0.25, 0.25, 0.25], ["Ti", "4a", 0, 0, 0], ["Si", "4b", 0.5, 0.5, 0.5]]}}, "notes_on_the_results": {"notes": ["Relaxed Co₂TiSi: space group Fm-3m, 4 atoms in the primitive cell, 11.75 Å³ per atom, 6.85 g/cm³", "Neighbours: Co has 4 Si at 2.48 Å, 4 Ti at 2.48 Å and 6 Co at 2.86 Å. Ti has 8 Co at 2.48 Å and 6 Si at 2.86 Å. Si has 8 Co at 2.48 Å and 6 Ti at 2.86 Å.", "Formation energy: −0.724 eV per atom, from hcp Co (space group P6_3/mmc, antiferromagnetic in the lowest state that our search found in r²SCAN0, unlike the real metal), ω-Ti (space group P6/mmm; r²SCAN0 puts this form 25 meV per atom lower than hcp Ti) and Si (space group Fd-3m).", "Magnetism: ferrimagnetic, with a net moment of 2.00 μB per formula unit (μ₀M = 0.496 T). The moments within atomic spheres, whose radii are about 0.4 of each atom's shortest bond and so grow with it, are Co 1.53, Ti −0.52 μB. r²SCAN searched the magnetic orders from eight collinear starts, and its best whose large Co spins aren't parallel was then relaxed in r²SCAN0 too. In r²SCAN0 that lies 121 meV per Co above the ferrimagnet that is given here, give or take 40 on these k-meshes. In r²SCAN itself, the best order with opposed spins lies 144 meV per Co above parallel spins.", "r²SCAN had relaxed the crystal to 11.66 Å³ per atom.", "Band gap (r²SCAN0): none, so it is a metal."]}, "run_times": {"this_calculation": ["r²SCAN single point, 15 runs: from 3 s (4 atoms, 9×9×9 k-mesh, light settings) to 26 s (8 atoms, 864 k-points, spin-polarised) on 4 vCPUs, summing to 2.9 min.", "r²SCAN relaxation (4 atoms, 9×9×9 k-mesh, spin-polarised, 4 steps): 7 s on 4 vCPUs (AMD EPYC).", "r²SCAN relaxation, 4 runs (spin-polarised): from 6 s (4 atoms, 17×17×17 k-mesh, 4 steps) to 10 s (8 atoms, 864 k-points, 5 steps) on 16 vCPUs, summing to 31 s.", "r²SCAN single point (4 atoms, 9×9×9 k-mesh, spin-polarised, light settings): 6 s on 4 vCPUs (AMD EPYC).", "r²SCAN0 single point, 6 runs (spin-polarised): from 46 s (4 atoms, 8×8×8 k-mesh) to 5.1 min (8 atoms, 256 k-points) on 16 vCPUs, summing to 12 min.", "r²SCAN0 relaxation, 2 runs (spin-polarised): 3.5 min (4 atoms, 8×8×8 k-mesh, 4 steps) and 9.4 min (8 atoms, 256 k-points, 6 steps) on 16 vCPUs (AMD EPYC).", "Together these used 7.0 vCPU-hours."]}}